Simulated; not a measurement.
{"material": "amorphous SiO₂/largely crystalline HfO₂ with an oxide layer of 75% Tl and 25% Lu", "family": "dipole layers between amorphous silica and largely crystalline hafnia", "design": {"dopant": "Tl", "codopant": "Lu", "share": 25}, "added_cations_1e14_per_cm2": {"Lu": 1.81, "Tl": 5.44}, "method": "Learned potentials made this structure. NEP89 quenched the two films, and PET-MAD relaxed them, and then, with every mass set to 25 u, melted the middle of the stack at 5000 K, held it at 3200 K for 4.5 ps, cooled it to 1400 K in 9 ps and then to 100 K, and relaxed it. r²SCAN at 500 eV (PAW, Γ point, dipole correction) then relaxed it for up to 12 steps, towards 0.12 eV/Å. Atoms tagged 0 stayed where the potentials put them, and those tagged 2 moved as one body. The undoped stacks' and crystalline oxides' values were calculated beforehand in the DFT code, with the same PAW files. A threshold shift is the vacuum step of a blank, which is the same stack with a layer of HfO₂, less this stack's.", "check_against_measurements": "This method missed its check: for six elements, differences between mean shifts were 0.32 V off, where 0.25 was allowed and predicting no change gives 0.44. That supports a large change's direction, and not its size. The other quantities are unchecked. No measured shift was compared for Lu. No measured shift was compared for Tl.", "limits": "There is no silicon channel, gate metal or fixed charge, and the layer was put at the interface by hand. The potentials have no explicit long-range electrostatics. PET-MAD's energies favour large dipoles more than r²SCAN's do, so it probably exaggerates differences between layers. The slab's free faces can set its gap. The melt's height is fixed by an assumed volume for each oxide, which the added thickness mostly repeats.", "note": "This is one small glass. Its step scatters from glass to glass by 0.6 to 1.2 V, depending on the layer, so only the mean of many is a prediction. A state's shares are as the DFT code divides it among the atoms, and another division would give other shares.", "zero_of_the_shifts": "The blank only adds HfO₂ to HfO₂, which should shift nothing, yet its vacuum step lies 0.26 ± 0.05 V from that of the stack with no layer, for an unknown cause. So the zero of these shifts is unsure by about that much, and those from the blank were mostly more negative than the measured ones.", "threshold_shift_of_all_cells_V": {"mean": -0.872, "standard_error": 0.071, "cells": 125, "mean_from_the_stack_with_no_layer": -0.607}, "r2SCAN": {"vacuum_step_hafnia_less_silica_eV": -0.962, "slab_gap_eV": 3.315, "highest_filled_state_shares": {"Si": 0.01, "O": 0.6, "Hf": 0.03, "Tl": 0.36, "Lu": 0.01}, "lowest_empty_state_shares": {"Si": 0.02, "O": 0.35, "Hf": 0.03, "Tl": 0.59, "Lu": 0.02}, "threshold_shift_V": -0.638, "largest_force_left_eV_per_angstrom": 0.229, "dopants": {"Lu": {"effective_coordination_number": 4.87, "oxygen_bond_angstrom": 2.214, "share_of_its_oxygens_on_Si": 0.4, "share_of_its_oxygens_on_Hf": 0.6}, "Tl": {"effective_coordination_number": 3.49, "oxygen_bond_angstrom": 2.652, "share_of_its_oxygens_on_Si": 0.58, "share_of_its_oxygens_on_Hf": 0.53}}, "Si_O_Si_bridges": 43, "oxygens_on_one_Si": 10, "O_O_bonds": 0}, "structure_from_the_learned_potentials": {"cell_angstrom": [10.5, 10.5, 29.0], "elements": "Si Si Si Si O Si O O O O O O O O Si O Si O O O O Si Si O Si O Si Si O Si O Si O O Si O O Si Si O Si O O O Si O Si O O O O O O O O Si O O O Si O O O O O O Si O O O Si O O O O Hf Hf Hf O O Hf O Hf O Hf O O Hf O O Hf Hf O O Hf Hf O O Hf Hf O O O O Hf O O Hf O Hf O O Hf O O O O O O O Hf O O O O Hf Hf O O O O O Hf Hf O O O O O O O O Hf Hf O O O O Tl O O Tl Tl Tl Lu Tl Tl Lu", "tags": "10110101010010101001100110010000001010010001110011011111001011010101111012222222211112211112212111111122111221212121221211121121221112221212222211111111111111", "positions_angstrom": [[5.607, 1.074, 10.06], [0.029, 0.477, 6.167], [2.029, 10.013, 12.353], [1.422, 0.976, 9.804], [0.359, 4.674, 5.528], [8.37, 1.487, 10.471], [9.82, 3.483, 7.55], [9.273, 1.42, 11.843], [0.684, 6.24, 7.738], [6.863, 1.229, 11.047], [0.181, 1.954, 5.516], [3.672, 9.9, 7.819], [10.36, 7.443, 9.998], [10.15, 7.222, 5.539], [4.341, 3.872, 9.453], [7.643, 7.976, 5.617], [10.361, 6.073, 9.128], [6.54, 6.491, 7.415], [8.519, 3.264, 5.247], [5.93, 0.397, 8.572], [1.539, 8.515, 11.849], [5.299, 6.483, 8.427], [2.772, 0.63, 7.218], [0.685, 0.157, 13.079], [9.611, 0.006, 12.665], [7.267, 3.893, 7.469], [9.726, 9.904, 8.688], [1.375, 3.76, 10.737], [4.418, 3.445, 7.918], [9.18, 8.419, 6.044], [9.658, 9.838, 5.368], [4.358, 3.107, 6.348], [4.987, 6.878, 5.336], [2.139, 1.494, 8.446], [9.18, 5.916, 13.593], [1.559, 10.446, 6.376], [7.495, 3.932, 16.392], [0.732, 6.16, 6.108], [6.57, 6.749, 5.827], [5.24, 8.046, 8.999], [3.713, 6.039, 5.999], [9.44, 8.628, 7.662], [3.912, 6.239, 7.603], [4.944, 2.546, 10.193], [4.87, 9.626, 8.882], [1.381, 3.65, 12.334], [8.556, 4.02, 8.424], [9.779, 0.637, 7.612], [5.757, 5.334, 18.184], [10.08, 6.854, 12.582], [2.232, 6.563, 5.606], [0.693, 2.366, 10.187], [5.234, 5.285, 9.562], [9.512, 9.225, 11.676], [8.389, 2.92, 9.666], [0.025, 7.973, 11.534], [7.074, 5.351, 5.176], [8.817, 5.601, 8.747], [7.925, 6.688, 14.248], [9.993, 3.36, 5.939], [0.487, 4.953, 10.101], [2.302, 0.535, 11.079], [3.708, 4.437, 5.651], [0.633, 10.069, 9.478], [3.584, 1.677, 6.259], [8.67, 4.549, 12.852], [7.146, 3.866, 5.845], [2.89, 4.038, 10.131], [4.684, 10.24, 10.428], [8.602, 0.087, 9.648], [6.413, 2.682, 16.325], [5.812, 2.971, 5.614], [9.206, 0.525, 17.996], [0.696, 6.71, 23.771], [7.699, 6.71, 23.764], [4.199, 0.091, 22.293], [5.948, 2.756, 23.394], [7.698, 0.093, 22.295], [5.948, 4.226, 22.001], [9.451, 6.755, 21.808], [9.448, 2.756, 23.4], [9.956, 1.928, 15.155], [5.834, 6.888, 19.68], [7.854, 2.781, 19.638], [0.622, 9.782, 18.06], [5.95, 6.754, 21.808], [9.449, 4.227, 22.01], [2.736, 7.061, 19.716], [7.601, 7.972, 20.027], [4.212, 5.674, 20.293], [9.461, 1.593, 19.697], [7.699, 5.341, 22.291], [7.694, 3.904, 23.821], [0.731, 5.796, 19.829], [0.699, 5.343, 22.296], [8.91, 0.319, 15.768], [2.952, 5.958, 18.028], [1.859, 8.36, 18.5], [4.291, 4.876, 16.758], [2.405, 1.568, 19.641], [9.681, 8.486, 18.762], [0.273, 9.852, 16.137], [2.445, 1.507, 21.811], [2.447, 9.479, 22.01], [9.273, 6.771, 19.644], [0.657, 0.341, 20.117], [7.078, 1.335, 15.806], [0.696, 0.094, 22.297], [5.95, 1.504, 21.811], [7.68, 9.305, 18.456], [2.445, 6.758, 21.813], [10.281, 5.318, 14.653], [4.198, 5.342, 22.292], [7.67, 5.448, 20.171], [4.2, 6.708, 23.766], [0.42, 2.861, 19.097], [9.448, 9.478, 22.005], [4.199, 3.901, 23.819], [6.294, 7.85, 17.906], [5.949, 9.476, 22.004], [7.45, 4.323, 18.405], [4.194, 0.778, 20.12], [5.157, 6.181, 15.632], [0.698, 1.461, 23.771], [8.684, 5.91, 17.858], [1.608, 4.372, 18.297], [2.448, 2.755, 23.397], [2.3, 4.168, 16.454], [7.697, 9.152, 23.821], [0.695, 9.153, 23.822], [4.337, 8.208, 19.719], [7.754, 0.266, 20.183], [6.076, 1.398, 19.578], [2.447, 8.006, 23.398], [4.199, 9.15, 23.82], [0.699, 3.904, 23.824], [6.088, 0.01, 18.257], [7.699, 1.461, 23.77], [2.144, 0.665, 17.929], [4.198, 1.459, 23.766], [2.448, 4.228, 22.008], [9.448, 1.507, 21.814], [5.949, 8.004, 23.394], [9.447, 8.005, 23.394], [3.053, 3.33, 19.027], [5.047, 3.26, 15.642], [5.978, 2.68, 17.957], [3.283, 10.068, 13.313], [1.408, 7.027, 15.42], [8.606, 10.273, 13.863], [8.049, 8.974, 16.456], [3.77, 2.363, 13.154], [1.903, 1.346, 15.542], [5.596, 9.327, 13.334], [7.268, 6.868, 16.284], [4.236, 9.24, 17.168], [6.101, 5.06, 13.369], [10.229, 3.384, 13.704]]}, "structure_after_r2SCAN": {"cell_angstrom": [10.5, 10.5, 29.0], "elements": "Si Si Si Si O Si O O O O O O O O Si O Si O O O O Si Si O Si O Si Si O Si O Si O O Si O O Si Si O Si O O O Si O Si O O O O O O O O Si O O O Si O O O O O O Si O O O Si O O O O Hf Hf Hf O O Hf O Hf O Hf O O Hf O O Hf Hf O O Hf Hf O O Hf Hf O O O O Hf O O Hf O Hf O O Hf O O O O O O O Hf O O O O Hf Hf O O O O O Hf Hf O O O O O O O O Hf Hf O O O O Tl O O Tl Tl Tl Lu Tl Tl Lu", "tags": "10110101010010101001100110010000001010010001110011011111001011010101111012222222211112211112212111111122111221212121221211121121221112221212222211111111111111", "positions_angstrom": [[5.605, 1.076, 10.053], [0.029, 0.477, 6.167], [2.056, 10.003, 12.287], [1.434, 1.056, 9.84], [0.359, 4.674, 5.528], [8.357, 1.434, 10.386], [9.82, 3.483, 7.55], [9.377, 1.361, 11.627], [0.684, 6.24, 7.738], [6.87, 1.238, 11.023], [0.181, 1.954, 5.516], [3.672, 9.9, 7.819], [10.31, 7.484, 9.971], [10.15, 7.222, 5.539], [4.357, 3.891, 9.45], [7.643, 7.976, 5.617], [10.363, 6.087, 9.14], [6.54, 6.491, 7.415], [8.519, 3.264, 5.247], [5.911, 0.42, 8.555], [1.569, 8.544, 11.706], [5.299, 6.483, 8.427], [2.772, 0.63, 7.218], [0.728, 0.133, 13.041], [9.658, 0.074, 12.594], [7.267, 3.893, 7.469], [9.726, 9.904, 8.688], [1.45, 3.876, 10.836], [4.418, 3.445, 7.918], [9.18, 8.419, 6.044], [9.658, 9.838, 5.368], [4.358, 3.107, 6.348], [4.987, 6.878, 5.336], [2.139, 1.494, 8.446], [9.401, 6.117, 13.787], [1.559, 10.446, 6.376], [7.312, 4.26, 16.223], [0.732, 6.16, 6.108], [6.57, 6.749, 5.827], [5.242, 8.054, 8.976], [3.713, 6.039, 5.999], [9.44, 8.628, 7.662], [3.912, 6.239, 7.603], [4.937, 2.546, 10.18], [4.876, 9.632, 8.878], [1.569, 3.848, 12.436], [8.556, 4.02, 8.424], [9.779, 0.637, 7.612], [5.527, 5.622, 17.983], [10.216, 6.873, 12.582], [2.232, 6.563, 5.606], [0.816, 2.478, 10.266], [5.275, 5.283, 9.548], [9.498, 9.21, 11.727], [8.382, 2.891, 9.623], [0.039, 7.997, 11.509], [7.074, 5.351, 5.176], [8.817, 5.601, 8.747], [7.983, 6.801, 14.153], [9.993, 3.36, 5.939], [0.519, 5.02, 10.15], [2.36, 0.565, 11.064], [3.708, 4.437, 5.651], [0.591, 10.173, 9.522], [3.584, 1.677, 6.259], [9.198, 4.578, 13.311], [7.146, 3.866, 5.845], [2.936, 4.134, 10.149], [4.699, 10.234, 10.427], [8.508, 0.011, 9.568], [6.259, 2.983, 16.178], [5.812, 2.971, 5.614], [9.059, 0.816, 17.86], [0.502, 7.055, 23.6], [7.505, 7.054, 23.593], [4.005, 0.436, 22.123], [5.754, 3.1, 23.223], [7.504, 0.437, 22.124], [5.754, 4.571, 21.83], [9.257, 7.099, 21.638], [9.254, 3.1, 23.23], [10.069, 2.243, 15.312], [5.63, 7.204, 19.495], [7.663, 3.113, 19.486], [0.468, 10.063, 17.995], [5.756, 7.098, 21.638], [9.255, 4.571, 21.839], [2.508, 7.26, 19.504], [7.399, 8.282, 19.866], [4.015, 5.963, 20.095], [9.272, 1.939, 19.529], [7.505, 5.685, 22.12], [7.5, 4.248, 23.65], [0.536, 6.104, 19.64], [0.505, 5.687, 22.126], [8.842, 0.683, 15.662], [2.702, 6.171, 17.755], [1.663, 8.576, 18.269], [4.112, 5.218, 16.5], [2.232, 1.923, 19.468], [9.514, 8.802, 18.686], [0.185, 10.078, 16.043], [2.251, 1.851, 21.641], [2.253, 9.824, 21.839], [9.081, 7.07, 19.484], [0.478, 0.702, 19.954], [6.99, 1.673, 15.644], [0.502, 0.438, 22.126], [5.756, 1.848, 21.64], [7.528, 9.619, 18.308], [2.251, 7.102, 21.642], [10.451, 5.96, 15.017], [4.004, 5.686, 22.122], [7.452, 5.766, 19.997], [4.006, 7.052, 23.596], [0.167, 3.224, 18.868], [9.253, 9.822, 21.834], [4.005, 4.245, 23.649], [6.142, 8.16, 17.735], [5.755, 9.82, 21.834], [7.239, 4.652, 18.247], [4.005, 1.138, 19.949], [5.013, 6.511, 15.444], [0.504, 1.805, 23.601], [8.48, 6.229, 17.705], [1.34, 4.638, 17.926], [2.254, 3.099, 23.226], [2.01, 4.333, 16.057], [7.503, 9.496, 23.651], [0.501, 9.497, 23.651], [4.094, 8.468, 19.463], [7.581, 0.597, 20.017], [5.905, 1.71, 19.419], [2.253, 8.35, 23.227], [4.005, 9.494, 23.65], [0.504, 4.248, 23.653], [5.914, 0.314, 18.11], [7.504, 1.805, 23.6], [2.015, 0.926, 17.814], [4.004, 1.803, 23.595], [2.254, 4.572, 21.837], [9.254, 1.851, 21.644], [5.755, 8.348, 23.223], [9.253, 8.349, 23.224], [2.798, 3.641, 18.69], [4.873, 3.534, 15.512], [5.838, 2.965, 17.797], [3.287, 9.951, 13.275], [1.58, 7.916, 15.256], [8.633, 10.566, 13.793], [7.943, 9.308, 16.32], [3.9, 2.381, 13.067], [1.962, 1.261, 15.403], [5.479, 9.074, 13.394], [7.147, 7.196, 16.107], [4.129, 9.545, 17.066], [6.725, 4.694, 13.278], [10.978, 3.903, 14.368]]}, "run_times": ["melt and quench of 2 cells with the learned potential PET-MAD, 64 runs (158 atoms): 1,978 to 5,809 s each on 4 vCPUs (AMD EPYC, Intel Xeon).", "r²SCAN relaxation, 126 runs (158 atoms): 113 to 1,008 s each on 16 vCPUs (AMD EPYC, Intel Xeon).", "HSE06 single point, 3 runs (158 atoms): 393 to 486 s each on 16 vCPUs (AMD EPYC)."]}